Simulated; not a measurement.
{"material": "Au(111) on ZnTiO₃(0001) (ilmenite structure)", "family": "metal films on oxides and halides", "design": {"metal": "Au(111)", "substrate": "ZnTiO3(0001)"}, "interface": "Au(111) on ZnTiO₃(0001) (ilmenite structure)", "metal_structure": "fcc", "model": "A clean film on a clean face, at 0 K. It is strained to a common cell with at least six of its atoms to a layer, and never to a smaller one or a multiple of that, even where the two lattices match, so it usually meets the face at many different sites. The work of adhesion is the work to part them, or twice the metal's surface energy if that is less. The contact angle follows from it by the Young–Dupré equation.", "method": "r²SCAN+rVV10 with PAW at 450 eV, in the DFT code. The learned potential PET-MAD searched for the face's reconstruction and the film's placing, and DFT relaxed the lowest that it found, with the ceramic's lower half held and the film's outer layers rigid. There is no dipole correction. Each material's crystal and surface energy, and an insulator's band edges, were calculated once beforehand, and aren't among this design's timed runs.", "check_against_measurements": {"summary": "The work of adhesion was compared with published wetting, mostly read at second hand (Harding 1970, Ogino 1973, Li 1992, Gladkikh 2015, and others). Nearly all is of liquid drops, whose works were divided by 0.78, the median ratio of the liquids' measured tensions to the calculated surface energies. On 46 pairs, changes were 0.73 J/m² off, against 0.84 for predicting none, but changes of substrate alone were no better than predicting none, and Fe, Co and Ni on silica came out about 1 J/m² too low. So the least change is supported only for a change of metal. A single contact angle, fitted to all pairs, does better, at 0.60. Pairs that reacted in the laboratory were left out, though some are allowed here, such as Ti on MgO. The angle was not scored, and the height and the barrier are unchecked. Three pairs that were found later, on Y₂O₃ and BaTiO₃, were missed by 0.4 to 0.6 J/m², and leave those figures nearly as they are. Only 16 of the listed crystals were compared, so the rest are unchecked, as are films of Sb, Bi and compounds.", "properties": {"work of adhesion": {"bar": "missed, with an error in a change of 0.73 J/m² where at most 0.45 was allowed, and 73% of signs right where 80% were needed", "least_change_taken_as_resolved": "0.8 J/m²"}}, "failed": {"a work of adhesion's change between two substrates": "an error in a change of 0.68 J/m², against a bar of 0.45 and 0.60 for predicting no change"}}, "known_limit": "The work to part is the strained film's, while the metal's surface energy is the unstrained one. The contact angle, the cap on the work of adhesion and any interface energy therefore mix the two, and may be biased where the strain changes the film's area by over 5%, as it does in this cell. The size of that bias wasn't calculated.", "warnings": ["There is no Hubbard U, and no spin unless the metal is a magnet, so electrons that pass to the oxide's cations are poorly described."], "work_of_adhesion_J_per_m2": 0.89, "work_to_part_J_per_m2": 0.89, "work_to_part_before_sides_relax_J_per_m2": 1.02, "work_to_part_by_PET_MAD_J_per_m2": 0.33, "given_back_as_sides_relax_J_per_m2": {"film": 0.01, "ceramic": 0.13}, "contact_angle_degrees": 106, "metal_surface_energy_J_per_m2": 1.22, "ceramic_surface_energy_mean_of_both_faces_J_per_m2": 0.95, "first_layer_above_highest_ceramic_atom_angstrom": 2.31, "first_layer_to_nearest_ceramic_atom": {"Au–Zn": {"least_angstrom": 2.59, "mean_angstrom": 2.99, "film_atoms": 13, "film_atoms_near_the_least": 7, "near_means_within_angstrom": 0.35}, "Au–O": {"least_angstrom": 2.92, "mean_angstrom": 3.07, "film_atoms": 13, "film_atoms_near_the_least": 11, "near_means_within_angstrom": 0.35}, "Au–Ti": {"least_angstrom": 3.77, "mean_angstrom": 4.14, "film_atoms": 13, "film_atoms_near_the_least": 5, "near_means_within_angstrom": 0.35}}, "in_the_top_angstrom_of_a_cell_of_the_bare_face": "1 Zn and 3 O", "area_angstrom2": 88.7, "film_principal_strains": [-0.032, -0.032], "angle_as_laid_between_film_shortest_in_plane_bond_and_face_shortest_repeat_degrees": 13.9, "k_mesh": [3, 3, 1], "electron_barrier_with_HSE06_edges_eV": 2.95, "ceramic_HSE06_gap_on_its_mesh_eV": 4.86, "barrier_range_over_the_middle_atoms_eV": 0.13, "barrier_definition": "The bulk's HSE06 conduction edge, lined up on the electrostatic potential at the slab's middle atoms, less the slab's r²SCAN+rVV10 Fermi level. The range is the span of those atoms' line-ups. That span is between single sites of a thin, relaxed slab, and isn't the mean's error. In 173 test designs the innermost atoms alone moved the mean by at most about 0.25 eV.", "bulk_HSE06_and_r2SCAN_edges_seconds_on_16_CPUs": 42, "crystals": ["ZnTiO₃ is indexed in R-3, with a = 5.060 Å, c = 13.821 Å, as DFT relaxed it. It started from the Materials Project's entry mp-14142, which PET-MAD relaxed first."], "structure_relaxed_by_PET_MAD": {"cell_angstrom": [[10.119, 0.0, 0.0], [-5.06, 8.764, 0.0], [0.0, 0.0, 28.566]], "elements": ["Zn", "Zn", "Zn", "Zn", "O", "O", "O", "O", "O", "O", "O", "O", "O", "O", "O", "O", "Ti", "Ti", "Ti", "Ti", "Ti", "Ti", "Ti", "Ti", "O", "O", "O", "O", "O", "O", "O", "O", "O", "O", "O", "O", "Zn", "Zn", "Zn", "Zn", "Zn", "Zn", "Zn", "Zn", "O", "O", "O", "O", "O", "O", "O", "O", "O", "O", "O", "O", "Ti", "Ti", "Ti", "Ti", "Ti", "Ti", "Ti", "Ti", "O", "O", "O", "O", "O", "O", "O", "O", "O", "O", "O", "O", "Zn", "Zn", "Zn", "Zn", "Au", "Au", "Au", "Au", "Au", "Au", "Au", "Au", "Au", "Au", "Au", "Au", "Au", "Au", "Au", "Au", "Au", "Au", "Au", "Au", "Au", "Au", "Au", "Au", "Au", "Au", "Au", "Au", "Au", "Au", "Au", "Au", "Au", "Au", "Au", "Au", "Au", "Au", "Au", "Au", "Au", "Au", "Au", "Au", "Au", "Au", "Au", "Au", "Au", "Au", "Au", "Au"], "positions_angstrom": [[0.001, 0.003, 5.5], [-2.529, 4.385, 5.5], [5.06, 0.003, 5.5], [2.53, 4.385, 5.5], [0.886, 1.63, 5.746], [-1.644, 6.012, 5.746], [5.946, 1.63, 5.746], [3.416, 6.012, 5.746], [0.681, 4.337, 5.747], [-1.849, 8.719, 5.747], [5.741, 4.337, 5.747], [3.211, 8.719, 5.747], [-1.561, 2.807, 5.749], [-4.091, 7.189, 5.749], [3.498, 2.807, 5.749], [0.969, 7.189, 5.749], [2.531, 1.464, 6.578], [0.001, 5.846, 6.578], [7.59, 1.464, 6.578], [5.06, 5.846, 6.578], [-0.0, 2.924, 7.065], [-2.53, 7.306, 7.065], [5.059, 2.924, 7.065], [2.53, 7.306, 7.065], [1.673, 2.784, 7.934], [-0.857, 7.166, 7.934], [6.732, 2.784, 7.934], [4.202, 7.166, 7.934], [4.108, 1.545, 7.933], [1.578, 5.926, 7.933], [9.168, 1.545, 7.933], [6.638, 5.926, 7.933], [1.817, 0.059, 7.935], [-0.713, 4.441, 7.935], [6.876, 0.059, 7.935], [4.347, 4.441, 7.935], [0.0, 0.0, 8.788], [-2.53, 4.382, 8.788], [5.06, 0.0, 8.788], [2.53, 4.382, 8.788], [2.532, 1.458, 9.559], [-0.001, 5.842, 9.549], [7.59, 1.462, 9.559], [5.058, 5.841, 9.559], [-1.661, 3.072, 10.364], [-4.192, 7.451, 10.368], [3.396, 3.071, 10.365], [0.863, 7.441, 10.386], [0.703, 1.406, 10.368], [-1.819, 5.788, 10.389], [5.76, 1.4, 10.368], [3.231, 5.788, 10.37], [0.957, 4.293, 10.384], [-1.569, 8.663, 10.368], [6.023, 4.284, 10.367], [3.488, 8.666, 10.369], [-0.006, 2.916, 11.262], [-2.533, 7.306, 11.267], [5.06, 2.92, 11.259], [2.534, 7.301, 11.266], [5.06, 8.76, 11.711], [7.578, 4.379, 11.725], [0.002, 8.769, 11.721], [2.531, 4.371, 11.719], [-0.888, 4.216, 12.566], [-3.409, 8.623, 12.55], [4.192, 4.239, 12.544], [1.653, 8.627, 12.557], [1.588, 3.014, 12.556], [-0.965, 7.424, 12.572], [6.642, 3.003, 12.545], [4.115, 7.402, 12.552], [-0.706, 1.498, 12.546], [-3.25, 5.876, 12.556], [4.344, 1.504, 12.547], [1.851, 5.881, 12.571], [2.527, 1.451, 13.176], [-0.002, 5.841, 13.036], [7.602, 1.456, 13.179], [5.041, 5.839, 13.18], [4.344, 11.751, 15.518], [7.071, 12.422, 15.579], [5.137, 14.44, 15.662], [3.192, 16.47, 15.535], [6.295, 9.732, 15.581], [9.81, 13.102, 15.553], [7.859, 15.115, 15.523], [5.912, 17.133, 15.591], [9.018, 10.409, 15.567], [2.414, 13.779, 15.599], [10.586, 15.799, 15.59], [13.686, 9.053, 15.56], [11.736, 11.072, 15.593], [4.737, 10.185, 18.137], [7.464, 10.862, 18.17], [5.515, 12.876, 18.163], [3.566, 14.91, 18.17], [1.623, 16.928, 18.142], [10.186, 11.536, 18.125], [8.24, 13.558, 18.135], [6.301, 15.58, 18.166], [9.407, 8.838, 18.14], [12.913, 12.208, 18.149], [10.964, 14.228, 18.171], [9.018, 16.254, 18.139], [12.131, 9.512, 18.171], [5.125, 8.622, 20.698], [7.849, 9.296, 20.698], [5.903, 11.318, 20.698], [3.957, 13.341, 20.698], [2.011, 15.363, 20.698], [10.573, 9.97, 20.698], [8.627, 11.992, 20.698], [6.681, 14.015, 20.698], [4.735, 16.037, 20.698], [13.298, 10.644, 20.698], [11.352, 12.667, 20.698], [9.406, 14.689, 20.698], [7.46, 16.711, 20.698], [4.346, 11.768, 23.066], [7.071, 12.442, 23.066], [5.125, 14.464, 23.066], [3.179, 16.487, 23.066], [6.292, 9.746, 23.066], [9.795, 13.116, 23.066], [7.849, 15.138, 23.066], [5.903, 17.161, 23.066], [9.017, 10.42, 23.066], [2.4, 13.79, 23.066], [10.573, 15.812, 23.066], [13.687, 9.071, 23.066], [11.741, 11.094, 23.066]]}, "structure_relaxed_by_DFT": {"cell_angstrom": [[10.119, 0.0, 0.0], [-5.06, 8.764, 0.0], [0.0, 0.0, 28.566]], "elements": ["Zn", "Zn", "Zn", "Zn", "O", "O", "O", "O", "O", "O", "O", "O", "O", "O", "O", "O", "Ti", "Ti", "Ti", "Ti", "Ti", "Ti", "Ti", "Ti", "O", "O", "O", "O", "O", "O", "O", "O", "O", "O", "O", "O", "Zn", "Zn", "Zn", "Zn", "Zn", "Zn", "Zn", "Zn", "O", "O", "O", "O", "O", "O", "O", "O", "O", "O", "O", "O", "Ti", "Ti", "Ti", "Ti", "Ti", "Ti", "Ti", "Ti", "O", "O", "O", "O", "O", "O", "O", "O", "O", "O", "O", "O", "Zn", "Zn", "Zn", "Zn", "Au", "Au", "Au", "Au", "Au", "Au", "Au", "Au", "Au", "Au", "Au", "Au", "Au", "Au", "Au", "Au", "Au", "Au", "Au", "Au", "Au", "Au", "Au", "Au", "Au", "Au", "Au", "Au", "Au", "Au", "Au", "Au", "Au", "Au", "Au", "Au", "Au", "Au", "Au", "Au", "Au", "Au", "Au", "Au", "Au", "Au", "Au", "Au", "Au", "Au", "Au", "Au"], "positions_angstrom": [[0.001, 0.003, 5.5], [-2.529, 4.385, 5.5], [5.06, 0.003, 5.5], [2.53, 4.385, 5.5], [0.886, 1.63, 5.746], [-1.644, 6.012, 5.746], [5.946, 1.63, 5.746], [3.416, 6.012, 5.746], [0.681, 4.337, 5.747], [-1.849, 8.719, 5.747], [5.741, 4.337, 5.747], [3.211, 8.719, 5.747], [-1.561, 2.807, 5.749], [-4.091, 7.189, 5.749], [3.498, 2.807, 5.749], [0.969, 7.189, 5.749], [2.531, 1.464, 6.578], [0.001, 5.846, 6.578], [7.59, 1.464, 6.578], [5.06, 5.846, 6.578], [-0.0, 2.924, 7.065], [-2.53, 7.306, 7.065], [5.059, 2.924, 7.065], [2.53, 7.306, 7.065], [1.673, 2.784, 7.934], [-0.857, 7.166, 7.934], [6.732, 2.784, 7.934], [4.202, 7.166, 7.934], [4.108, 1.545, 7.933], [1.578, 5.926, 7.933], [9.168, 1.545, 7.933], [6.638, 5.926, 7.933], [1.817, 0.059, 7.935], [-0.713, 4.441, 7.935], [6.876, 0.059, 7.935], [4.347, 4.441, 7.935], [0.0, 0.0, 8.788], [-2.53, 4.382, 8.788], [5.06, 0.0, 8.788], [2.53, 4.382, 8.788], [2.534, 1.458, 9.519], [0.0, 5.84, 9.51], [7.588, 1.463, 9.518], [5.059, 5.838, 9.517], [-1.658, 3.069, 10.367], [-4.195, 7.446, 10.371], [3.396, 3.07, 10.373], [0.858, 7.441, 10.388], [0.709, 1.406, 10.372], [-1.816, 5.784, 10.384], [5.761, 1.397, 10.373], [3.233, 5.789, 10.369], [0.962, 4.297, 10.387], [-1.569, 8.664, 10.373], [6.026, 4.285, 10.37], [3.487, 8.674, 10.372], [0.001, 2.916, 11.259], [-2.534, 7.301, 11.261], [5.064, 2.919, 11.26], [2.536, 7.304, 11.258], [5.062, 8.762, 11.7], [7.587, 4.373, 11.703], [-0.004, 8.766, 11.705], [2.54, 4.38, 11.703], [-0.884, 4.217, 12.564], [-3.408, 8.617, 12.543], [4.196, 4.243, 12.544], [1.64, 8.615, 12.566], [1.589, 3.032, 12.563], [-0.965, 7.419, 12.575], [6.647, 3.004, 12.536], [4.11, 7.406, 12.542], [-0.696, 1.502, 12.544], [-3.228, 5.871, 12.556], [4.348, 1.504, 12.545], [1.857, 5.885, 12.57], [2.521, 1.456, 13.115], [0.006, 5.84, 12.993], [7.602, 1.446, 13.114], [5.062, 5.852, 13.12], [4.342, 11.775, 15.336], [7.061, 12.433, 15.398], [5.126, 14.463, 15.579], [3.191, 16.483, 15.335], [6.295, 9.741, 15.471], [9.798, 13.115, 15.421], [7.846, 15.129, 15.37], [5.916, 17.156, 15.397], [9.02, 10.419, 15.432], [2.401, 13.8, 15.415], [10.574, 15.814, 15.491], [13.69, 9.073, 15.448], [11.742, 11.095, 15.473], [4.737, 10.192, 17.943], [7.466, 10.866, 17.963], [5.515, 12.873, 17.961], [3.558, 14.916, 17.965], [1.626, 16.929, 17.95], [10.183, 11.539, 17.942], [8.233, 13.561, 17.925], [6.303, 15.589, 17.966], [9.408, 8.837, 17.919], [12.916, 12.217, 17.937], [10.961, 14.227, 17.968], [9.013, 16.259, 17.954], [12.127, 9.516, 17.966], [5.125, 8.618, 20.403], [7.85, 9.292, 20.403], [5.904, 11.315, 20.403], [3.958, 13.337, 20.403], [2.012, 15.359, 20.403], [10.574, 9.966, 20.403], [8.628, 11.989, 20.403], [6.682, 14.011, 20.403], [4.736, 16.034, 20.403], [13.298, 10.64, 20.403], [11.352, 12.663, 20.403], [9.406, 14.685, 20.403], [7.46, 16.708, 20.403], [4.347, 11.764, 22.77], [7.071, 12.438, 22.77], [5.125, 14.46, 22.77], [3.179, 16.483, 22.77], [6.293, 9.742, 22.77], [9.796, 13.112, 22.77], [7.85, 15.135, 22.77], [5.904, 17.157, 22.77], [9.017, 10.416, 22.77], [2.401, 13.786, 22.77], [10.574, 15.809, 22.77], [13.688, 9.068, 22.77], [11.742, 11.09, 22.77]]}, "notes_on_the_results": {"warnings": ["The ceramic's top, from which the height is taken, is at its highest Zn, and 0.33 Å above the bare face's. Of the atoms in its outer 1 Å, 4 of 4 Zn have risen by 0.21 to 0.33 Å. The rest have kept their heights within 0.1 Å."]}, "run_times": ["search of a film's placings with PET-MAD (132 atoms): 66 s on 16 vCPUs (AMD EPYC).", "r²SCAN+rVV10 relaxation of a slab, 5 runs (52 to 132 atoms): 56 to 380 s each on 16 vCPUs (AMD EPYC).", "r²SCAN+rVV10 levels of a slab (132 atoms): 158 s on 16 vCPUs (AMD EPYC)."]}